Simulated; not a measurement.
{"formula": "Cu3Mg(OH)6Cl2", "space_group": "P-3m1", "property": "sound speeds, the Debye temperature, and rough estimates of the thermal conductivity", "method": {"name": "Christoffel's equation for sound, starting from the crystal as relaxed in RPBE", "program": "dft", "run_in": "RPBE", "by_quantity": ["Debye temperature, longitudinal speed of sound, transverse speed of sound: RPBE, from the elastic constants"], "in_general": "The elastic constants, from strained cells in the ground state's own method, give the speeds and the Debye temperature. Cahill's model gives the conductivity of a glass, and Slack's formula a rough one for the crystal, with no scattering calculated and the anharmonicity guessed from Poisson's ratio. In our test on 51 measured crystals, with r²SCAN's elastic constants, Slack's was typically off by a factor of 2.6, either way. The ground state's own program gives the stresses. Our own scripts fit the elastic constants to them, and apply the published formulas.", "caveats": ["RPBE has no long-range dispersion forces, so any speed that rests on contacts between neutral layers, chains or molecules is unsure."]}, "notes": ["RPBE has no long-range dispersion forces, so any speed that rests on contacts between neutral layers, chains or molecules is unsure."], "structure": {"cell": {"a": 6.436, "c": 5.994}, "sites": [["Cu", "3e", 0.5, 0, 0], ["Mg", "1a", 0, 0, 0], ["O", "6i", 0.1765, 0.8235, 0.1493], ["H", "6i", 0.2008, 0.7992, 0.3068], ["Cl", "2d", "1/3", "2/3", 0.6171]], "relaxed_in": "RPBE", "starting_structure": "a measured one from the Crystallography Open Database"}, "values": {"longitudinal_sound_speed_of_a_polycrystal_in_km/s": 4.48, "shear_sound_speed_of_a_polycrystal_in_km/s": 2.55, "Debye_mean_of_the_sound_speeds_in_km/s": 2.76, "highest_sound_speed_in_any_direction_in_km/s": 5.3, "lowest_sound_speed_in_any_direction_in_km/s": 2.03, "acoustic_impedance_of_a_polycrystal_in_MRayl": 13.4, "Debye_temperature_from_the_elastic_constants_in_K": 360, "least_lattice_thermal_conductivity_at_300_K_by_Cahill's_model_in_W/(m_K)": 0.93, "lattice_thermal_conductivity_at_300_K_by_Slack's_formula_in_W/(m_K)": 1.5}, "notes_on_the_results": {"notes": ["Sound, from the elastic constants by the DFT code's RPBE: in a polycrystal 4.48 km/s lengthwise and 2.55 in shear, from a bulk modulus of 34.3 GPa, a shear modulus of 19.4 GPa and a density of 3.00 g/cm³. Its acoustic impedance is 13.4 MRayl.", "The three waves' speeds in km/s are 5.30, 3.05 and 2.03 along a; 3.92, 2.03 and 2.03 along c. Over all directions they range from 2.03 to 5.30.", "Debye temperature: 360 K, from a mean speed of 2.76 km/s, which is over the single crystal's directions and weights the slowest waves most.", "Cahill's model gives 0.93 W/(m K) at 300 K for the conductivity that its lattice would have as a glass, which is roughly the least that it could have.", "Slack's formula gives 1.5 W/(m K) at 300 K, for 18 atoms in the primitive cell and a Grüneisen parameter of 1.56, which is only guessed from Poisson's ratio, 0.26. No scattering of phonons was calculated."]}, "run_times": {"this_calculation": ["RPBE relaxation in a fixed cell for the elastic constants, 9 runs (36 atoms, 144 k-points, spin-polarised): from 42 s (1 step) to 1.7 min (4 steps) on 16 vCPUs (AMD EPYC), summing to 12 min."]}}